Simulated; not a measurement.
{"formula": "CaTiRuO6", "space_group": "P-3", "property": "magnetic ground state among collinear orders", "method": {"name": "r²SCAN", "program": "dft", "known_error": "On oxides and halides that come out as metals without a U in our tests, it told rightly whether a magnet has a net moment or is an antiferromagnet in 25 of 44, and gave moments to 32 of 38 that have no magnetic order. Its competing phases and elements may have used one too. Put on one zero, their energies agreed within 0.13 meV per atom in nine of ten, but about one magnetic run in fifty ended in another state."}, "notes": ["The moments are spins alone, and a site's is that within a sphere whose radius is about 0.4 of its atom's shortest bond. That holds only a third to three quarters of a 4d or 5d ion's spin.", "A label such as O2 counts that element's sites, in the structure's order.", "The polarisation is averaged over about 0.1 eV.", "Without a U, r²SCAN can turn an insulating oxide or halide with moments into a metal.", "r²SCAN can give a metal moments that are too large, or that the real one lacks, and can choose the wrong order."], "caution": "Some of these results are doubtful; see the notes after them.", "values": {"magnetic_order": "ferromagnetic", "kind_of_order_is_decided_in_this_method": true, "net_moment_μB_per_formula_unit": 2.0, "magnetisation_T": 0.21, "site_moments_μB": {"Ru": 1.08, "O2": 0.03, "O1": 0.09}, "spin_polarisation_at_fermi_level_percent": 100, "whole_band_gap_of_the_insulating_spin_eV": 1.85, "list_of_orders": [{"order": "parallel spins", "energy_meV_per_magnetic_atom": 0}, {"order": "spins opposed in none of the Ru–Ru pairs at 5.10 Å and half at 5.79 Å", "energy_meV_per_magnetic_atom": 15.2}, {"order": "spins opposed in 2/3 of the Ru–Ru pairs at 5.10 Å and 1/3 at 5.79 Å", "energy_meV_per_magnetic_atom": 38}, {"order": "spins opposed in none of the Ru–Ru pairs at 5.10 Å and all at 5.79 Å", "energy_meV_per_magnetic_atom": 39}]}, "structure": {"cell": {"a": 5.101, "c": 9.966}, "sites": [["Ca", "1a", 0, 0, 0], ["Ca", "1b", 0, 0, 0.5], ["Ti", "2d", "1/3", "2/3", 0.2363], ["Ru", "2d", "1/3", "2/3", 0.7396], ["O", "6g", 0.005, 0.3742, 0.6414], ["O", "6g", 0.0076, 0.6371, 0.8541]], "relaxed_in": "r²SCAN", "starting_structure": "a calculated one from the Alexandria database"}, "ground_state": {"method": "r²SCAN", "program": "dft", "energy_above_hull_meV_per_atom": 75}, "notes_on_the_results": {"notes": ["By their coarse meshes of k-points, the list's energies can be several meV off.", "The crystal's relaxation began in space group P-31c with 18 atoms in the primitive cell, and didn't keep that symmetry.", "This is the lowest state found from nine collinear starts. The list's distances and energies, per Ru, are from rougher runs with fewer k-points, on the structure to which parallel spins first relaxed. With the two compared states relaxed and with the full k-points, the best other state (spins opposed in 2/3 of the pairs at 5.10 Å and half at 5.79 Å) lies 6.3 meV per Ru higher. The list leaves out further states, from +41 up.", "Parallel spins gain 13.7 meV per Ru on leaving the crystal's symmetry, under which the electrons share a degenerate level's orbitals equally. That comes from filling some of those orbitals rather than others, together with the distortion, and mostly from the filling if the atoms hardly move.", "The ground state's Fermi level lies about 0.3 eV below a gap of about 0.6 eV, with 2 holes between them for every 18 atoms. It is a half-metal, with its gap in the minority spin.", "The ground state leaves out spin–orbit coupling, which is strong on Ru, and can change or remove the moments, and with them the order and any gap."]}}